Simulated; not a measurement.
{"formula": "Ti2AuSn", "space_group": "I4/mmm", "property": "plasma frequency and Fermi velocity", "method": {"name": "r²SCAN", "program": "The DFT code and BoltzTraP2 26.3.1", "known_error": "In our tests on 28 metals, its plasma frequencies missed the measured ones by 13% in the median and were mostly too high, most of all in the magnets Fe and FeSn, at 1.7 and 2.6 times the measured."}, "notes": ["BoltzTraP2 interpolated the bands from 2176 irreducible k-points. The sums over the Fermi surface are at 300 K, without spin–orbit coupling. The plasma frequency is Drude's, unscreened. All electrons are taken to have one mean free path λ, which isn't calculated. Correlations that make electrons heavier are left out.", "These are the figures of the magnetic order that is given, and can change much with that order.", "The remaining notes are on the crystal's structure and ground state.", "r²SCAN can give a metal moments that are too large, or that the real one lacks, and can choose the wrong order."], "structure": {"cell": {"a": 4.112, "c": 8.497}, "sites": [["Ti", "4d", 0, 0.5, 0.25], ["Au", "2a", 0, 0, 0], ["Sn", "2b", 0, 0, 0.5]], "relaxed_in": "r²SCAN", "starting_structure": "a calculated one from the Alexandria database"}, "values": {"plasma_frequency_eV": 3.45, "rms_fermi_velocity_1e5_m_per_s": 5.86, "resistivity_times_mean_free_path_1e-16_ohm_m2": 24.9, "lowest_plasma_frequency_eV": 1.37, "highest_plasma_frequency_eV": 4.11, "resistivity_times_mean_free_path_along_best_axis_1e-16_ohm_m2": 17.8, "resistivity_times_mean_free_path_along_worst_axis_1e-16_ohm_m2": 123}, "ground_state": {"method": "r²SCAN", "program": "dft", "energy_above_hull_meV_per_atom": 0, "magnetic_order": "antiferromagnetic"}, "notes_on_the_results": {"notes": ["The plasma frequency is 4.11 eV in the ab plane and 1.37 along c, with a root mean square of 3.45. On their own k-mesh, these sums have 0.24 states per eV and atom at the Fermi level.", "The resistivity times λ is 17.8 × 10⁻¹⁶ Ω m² in the ab plane and 123 along c, with a harmonic mean of 24.9."]}, "run_times": {"this_property": ["r²SCAN single point with band energies, 12 runs (8 atoms, 576 k-points, spin-polarised): from 12 s (bands at 147 k-points) to 37 s (bands at 320 k-points) on 16 vCPUs, summing to 5.4 min.", "BoltzTraP2, band interpolation and Boltzmann transport, 5 runs (8 atoms, 12 bands): from 6 s (65 irreducible k-points) to 49 s (2,176 irreducible k-points) on 4 vCPUs (AMD EPYC), summing to 82 s.", "Together these used 91 vCPU-minutes."]}}